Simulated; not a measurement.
{"formula": "Na2ZnSiO4", "space_group": "Pna2_1", "property": "Pockels effect", "method": {"name": "r²SCAN perturbation theory for χ⁽²⁾, the Raman tensors, the Born charges and the vibrations at Γ, in a clamped cell at 0 K and at low optical frequency", "program": "The DFT code, with our own scripts for combining those by Veithen, Gonze and Ghosez's formula", "known_error": "In our tests on ten bulk crystals with gaps over 1.5 eV in r²SCAN, a main entry was typically 16% from the measured one and 0.6 to 1.3 times it, but three or four times off against films of AlN and GaN, and other entries were rougher."}, "notes": ["r is in Voigt's notation, with x, y and z along a, b and c. Symmetry gives the entries that aren't listed, and all change sign in the inverted crystal.", "Each largest value is over all polarisations of the light and directions of the field. The field's sense, which isn't given, is the one that makes r positive, and its parts' signs follow that.", "A field E changes the refractive index n by −n³rE/2.", "r²SCAN can make the gap of an oxide of Zn far too narrow and the electrons' response too large, as in our tests it made ZnO's d₃₃ three times what Zu et al. (arXiv:2304.14532) measured.", "The remaining notes are on the crystal's structure and ground state.", "The gap in r²SCAN is typically 20 to 30% too narrow, by our tests."], "values": {"largest_r_pm_per_V": 1.28, "largest_n3r_pm_per_V": 5.41, "largest_n3r_over_the_permittivity_along_the_field_pm_per_V": 0.63, "of_the_largest_r": {"light_polarised": "at θ = 47° from z and φ = 90° from x", "field": "at θ = 74° from z and φ = 90° from x", "electrons_part_pm_per_V": 0.18, "ions_part_pm_per_V": 1.1, "clamped_permittivity_along_the_field": 10.5, "vibrations_that_give_most": [{"frequency_cm-1": 100, "part_pm_per_V": 0.66, "kinetic_energy": "63% on Na and 30% on O"}]}, "of_the_largest_n3r_over_the_permittivity": {"light_polarised": "at θ = 60° from z and φ = 90° from x", "field": "at θ = 27° from z and φ = 90° from x", "refractive_index": 1.62, "r_pm_per_V": 0.94, "electrons_part_pm_per_V": 0.17, "ions_part_pm_per_V": 0.77, "clamped_permittivity_along_the_field": 6.3, "vibrations_that_give_most": [{"frequency_cm-1": 100, "part_pm_per_V": 0.27, "kinetic_energy": "63% on Na and 30% on O"}]}, "r_pm_per_V": {"r42": 1.23, "r23": 0.68, "r51": -0.66, "r13": -0.53, "r33": -0.03}, "electrons_parts_pm_per_V": {"r42": 0.17, "r23": 0.17, "r51": -0.18, "r13": -0.18, "r33": -0.03}, "ions_parts_pm_per_V": {"r42": 1.07, "r23": 0.52, "r51": -0.48, "r13": -0.35, "r33": 0.0}, "refractive_indices_for_light_polarised": {"along a": 1.629, "along b": 1.622, "along c": 1.612}}, "structure": {"cell": {"a": 10.816, "b": 5.229, "c": 7.087}, "sites": [["Na", "4a", 0.0921, 0.2525, 0], ["Na", "4a", 0.1571, 0.7883, 0.2468], ["Zn", "4a", 0.1564, 0.7982, 0.7493], ["Si", "4a", 0.094, 0.3034, 0.498], ["O", "4a", 0.0533, 0.7623, 0.9727], ["O", "4a", 0.1094, 0.6132, 0.5248], ["O", "4a", 0.1455, 0.1649, 0.689], ["O", "4a", 0.1694, 0.2196, 0.3067]], "relaxed_in": "r²SCAN", "starting_structure": "a calculated one from the Materials Project"}, "ground_state": {"method": "r²SCAN", "program": "dft", "energy_above_hull_meV_per_atom": 0, "magnetic_order": "none"}, "notes_on_the_results": {"notes": ["The electrons' response keeps r²SCAN's own gap, which is about 3.9 eV on its k-mesh, though a mesh can miss the band edges. The cell is clamped, as above its acoustic resonances, so the part that a piezoelectric strain adds is left out.", "The product n³r is largest for about the same light and field as r."]}, "run_times": {"this_property": ["r²SCAN DFPT Raman tensors and χ⁽²⁾ with their ground state (32 atoms, 18 k-points, 60-point k-mesh for the density and further k-points of its own for the field's response): 5.1 min on 16 vCPUs (Intel Xeon).", "r²SCAN DFPT Γ-point phonons, permittivity and Born charges with their ground state (32 atoms, 36 k-points, further k-points of its own for the field's response): 3.0 min on 16 vCPUs (Intel Xeon).", "Together these used 2.2 vCPU-hours."]}}